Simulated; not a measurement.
{"formula": "BaAu6Si2", "space_group": "P4/mmm", "property": "plasma frequency and Fermi velocity", "method": {"name": "r²SCAN", "program": "The DFT code and BoltzTraP2 26.3.1", "known_error": "In our tests on 28 metals, its plasma frequencies missed the measured ones by 13% in the median and were mostly too high, most of all in the magnets Fe and FeSn, at 1.7 and 2.6 times the measured."}, "notes": ["BoltzTraP2 interpolated the bands from 252 irreducible k-points. The sums over the Fermi surface are at 300 K, without spin–orbit coupling. The plasma frequency is Drude's, unscreened. All electrons are taken to have one mean free path λ, which isn't calculated. Correlations that make electrons heavier are left out."], "structure": {"cell": {"a": 4.618, "c": 9.811}, "sites": [["Ba", "1a", 0, 0, 0], ["Au", "1c", 0.5, 0.5, 0], ["Au", "1d", 0.5, 0.5, 0.5], ["Au", "4i", 0, 0.5, 0.3269], ["Si", "2h", 0.5, 0.5, 0.2412]], "relaxed_in": "r²SCAN", "starting_structure": "a calculated one from the Alexandria database"}, "values": {"plasma_frequency_eV": 4.77, "rms_fermi_velocity_1e5_m_per_s": 9.03, "resistivity_times_mean_free_path_1e-16_ohm_m2": 20.6, "lowest_plasma_frequency_eV": 4.26, "highest_plasma_frequency_eV": 5.65, "resistivity_times_mean_free_path_along_best_axis_1e-16_ohm_m2": 14.6, "resistivity_times_mean_free_path_along_worst_axis_1e-16_ohm_m2": 25.9}, "ground_state": {"method": "r²SCAN", "program": "dft", "energy_above_hull_meV_per_atom": 99, "magnetic_order": "none"}, "notes_on_the_results": {"notes": ["The plasma frequency is 4.26 eV in the ab plane and 5.65 along c, with a root mean square of 4.77. On their own k-mesh, these sums have 0.25 states per eV and atom at the Fermi level.", "The resistivity times λ is 25.9 × 10⁻¹⁶ Ω m² in the ab plane and 14.6 along c, with a harmonic mean of 20.6."]}, "run_times": {"this_property": ["r²SCAN single point with band energies (9 atoms, 216 k-points, bands at 50 k-points): 33 s on 4 vCPUs (Intel Xeon).", "r²SCAN single point with band energies, 4 runs (9 atoms, 216 k-points): from 10 s (bands at 252 k-points) to 22 s (bands at 320 k-points) on 16 vCPUs, summing to 62 s.", "BoltzTraP2, band interpolation and Boltzmann transport, 3 runs (9 atoms): from 12 s (5 bands, 50 irreducible k-points) to 18 s (6 bands, 252 irreducible k-points) on 4 vCPUs (Intel Xeon), summing to 43 s.", "Together these used 22 vCPU-minutes."]}}